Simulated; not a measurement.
{"film": "amorphous In–Ga–Zn oxide (In:Ga:Zn = 2:3:1)", "defect": "one added H", "method": "Plane-wave PAW DFT in VASP 6.6.1, with the potentials In_d, Ga_d_GW, Zn, O and H, at 450 eV, in a periodic amorphous cell of about 72 metal atoms, made self-consistent at the one k-point (¼, ¼, ¼). Each run begins with a rough one in PBEsol, which in a charged cell gives a BRMIX warning, as it starts from neutral atoms. Every run is a single point at a structure that r²SCAN relaxed in our DFT code, in a cell that a learned potential had quenched. A defect's structure is a minimum from a search about one site. It needn't be the lowest there, nor its charge the stable one. The cell has one defect for about 100 O, and a uniform background cancels any charge. Its O are matched to the perfect film's by the least movement, which also names any vacant site, and a distance from the defect is from the nearest of that site and its H. r²SCAN and LAK are meta-GGAs, and HSE06 is a screened hybrid. A shift is a core electron's binding energy, as XPS sees it, less its element's mean in the perfect cell. An initial-state shift has no hole, and is that of the depth of r²SCAN's 1s level, for the metals too. A shift with the hole comes from the cost in total energy of taking an electron from one atom's O 1s, In 3d, Ga 2p or Zn 2p shell and out of the cell, while the valence electrons relax, without spin, and the atoms and the other core electrons are held. That cost less the 1s level's depth is set against its mean over eight O, or two atoms of that metal, drawn at random from the perfect cell, and the difference is added to the initial-state shift. A defect's cell is aligned with the perfect one on the levels of the half of the atoms that lie furthest from the defect. The atoms described are any hydroxyl's O, the nearest metal to any H on metal and, where electrons are trapped, the nearby metal or pair of metals whose spheres gain most s electrons in r²SCAN. Beside an H, those must also match the metals that hold the electrons in our DFT code. If that leaves no O or no metal, the most changed one is added, which is that within 4 Å whose 1s level the defect moves most, up or down. In, Ga and Zn count as bonded to O within 2.65, 2.35 and 2.5 Å, and to H within 2.45, 2.2 and 2.25, and H to O within 1.3.", "film's_making": "The film is modelled by 8 cubic, periodic and stoichiometric cells of 174 atoms, with no surface and no hydrogen of their own. A learned potential cooled each from a melt, at 10 K/ps from 1,900 to 700 K, at no pressure. r²SCAN relaxed the cells to zero pressure, though a cube keeps a shear stress of about 1 GPa, and aged them: it put a vacancy (neutral, and +2) or a proton at each O, or a hydride beside each metal atom, relaxed, undid that and relaxed again, and kept any form that was over 0.04 eV lower with no O–O or metal–metal bond. A wider search can still find lower ones. A sputtered or ALD film isn't made so, and its structure may differ.", "known_errors": "An initial-state shift can have the wrong sign beside a defect: in our first 450 or so defects, r²SCAN's hole added 0.4 to 1.0 eV at a hydroxyl, and took 0.3 to 1.0 eV from a metal with trapped electrons, 0.2 ± 0.1 from a hydride's metal and 0.1 ± 0.2 from an O beside a vacancy. Beside a charged defect that was alone, with no free carriers, the shifts would be roughly 0.2 eV higher for each positive charge and lower for each negative one, which can be 100% of them, and that isn't added. The few drawn atoms leave the zero of the shifts with a hole unsure by about 0.04 eV, or 8% of a shift of 0.5 eV. In five defects' cells, a cutoff of 600 eV or four k-points moved r²SCAN's shifts by at most 0.01 eV, or 2% of their mean size. Between gases, such shifts were within about 5% of those of PySCF with all electrons, though each metal had only two or three gases. No larger cell was tried, and no second code has repeated a film.", "lab_check": "Against hydroxyls' measured O 1s shifts in eight crystalline hydroxides and oxyhydroxides, r²SCAN's were 14% (0.16 eV) off on average, mostly too small, which passes our bar of 25%. LAK's and HSE06's were 12% off. In amorphous InGaZnO₄, ZnGa₂O₄ and ZnAl₂O₄, seven separations of O 1s from a metal's line, less the same in that metal's own oxide, were 92% (0.23 eV) off in r²SCAN, which misses that bar, though the sources themselves scatter by 0.1 to 0.3 eV. The shifts of metal–metal bonds in GaSe and InSe had the right sign and were 33% too small, but are too few for a test. No shift at a vacancy or a hydride was checked.", "series": "XPS shifts: added H atoms in amorphous In–Ga–Zn oxide (In:Ga:Zn = 2:3:1)", "cell": {"name": "cell 7, site 160", "atoms_with_no_defect": "In24 Ga36 Zn12 O102", "side_Å": 12.98, "film's_density_g/cm³": 5.81}, "charge": "+1", "hydrogen_is": "a hydroxyl", "atoms_within_4_Å_of_the_defect_or_described_below,_by_their_numbers_in_this_cell,_xyz_in_Å": "H 174: 0.00 0.00 0.00; O 82: -0.62 0.00 0.79; O 106: 0.93 0.01 -1.34; Ga 30: -0.02 -1.35 -2.19; Zn 63: 2.62 -0.08 -0.19; In 7: -2.43 1.08 0.19; In 16: 0.53 -0.18 2.65; In 6: -1.53 -2.14 0.75; In 1: 0.55 2.01 -1.98; O 97: -0.55 -2.68 -0.97; O 94: 1.35 2.66 -0.11; O 128: -1.52 2.11 -1.49; O 169: 2.29 -1.95 -0.11; O 163: 0.13 -2.24 2.10; O 172: -2.95 -0.95 -0.23; O 168: 2.60 -0.31 2.03; Ga 39: 0.40 3.02 1.44; O 110: -1.16 -0.26 -3.15; O 160: -1.42 2.83 1.17; O 139: 0.39 1.88 2.89; Zn 68: 2.14 -2.41 1.67", "about_this_form": ["This form is a minimum in r²SCAN, but not in HSE06. Relaxing it in HSE06 in our DFT code led to another structure, with a move of 0.6 Å and a formation energy about 0.1 eV lower. All values here, HSE06's included, are at r²SCAN's structure.", "The film doesn't go back once this defect is undone, so its changes include a lasting rearrangement."], "atoms": [{"line": "O 1s of atom 82", "is": "a hydroxyl's O", "neighbours_(and_how_many_O_each_metal_has)": "In at 2.19 Å (6 O), In at 2.20 Å (6 O), In at 2.32 Å (5 O); H at 1.005 Å", "from_the_defect_Å": 1.01, "in_the_perfect_film": "In at 2.17 Å (5 O), In at 2.21 Å (6 O), In at 2.21 Å (5 O), In at 2.23 Å (6 O)", "moved_from_there_Å": 1.45, "initial-state_shift_in_r²SCAN_eV": 0.43, "of_which_the_change_from_the_perfect_film_eV": 0.27, "shift_with_the_hole_eV": {"r²SCAN": 0.89, "LAK": 1.01, "HSE06": 0.9}}, {"line": "In 3d of atom 7", "is": "the most changed metal within 4 Å", "neighbours": "O at 2.13, 2.16, 2.18, 2.19, 2.26 and 2.26 Å; nearest metal Zn at 2.86 Å", "from_the_defect_Å": 2.67, "in_the_perfect_film": "O at 2.20, 2.21, 2.22, 2.26, 2.32 and 2.34 Å; nearest metal Zn at 2.90 Å", "moved_from_there_Å": 0.23, "initial-state_shift_in_r²SCAN_eV": 0.04, "of_which_the_change_from_the_perfect_film_eV": -0.63, "shift_with_the_hole_eV": {"r²SCAN": 0.03, "LAK": 0.04, "HSE06": 0.03}}], "other_atoms_within_4_Å": {"columns": "the atom (and its neighbours), its distance from the defect in Å, its initial-state shift in r²SCAN, and the change in that from the perfect film, in eV", "rows": ["O 106 (InGaZn) 1.63 -0.01 0.17", "Ga 30 (4 O, was 5 O) 2.57 0.25 -0.29", "Zn 63 (4 O) 2.63 0.27 0.35", "In 16 (6 O, was 5 O) 2.71 -0.23 -0.40", "In 6 (5 O) 2.74 -0.02 -0.15", "In 1 (5 O) 2.88 0.18 0.00", "O 97 (In2Ga, was In3Ga) 2.91 -0.07 -0.12", "O 94 (InGa2) 2.98 0.50 -0.07", "O 128 (In3Zn) 3.00 0.21 -0.05", "O 169 (GaZn2) 3.01 -0.59 0.23", "O 163 (In2Zn2) 3.07 -0.37 -0.08", "O 172 (In2Ga, was In2Ga2) 3.11 -0.01 -0.61", "O 168 (InGaZn2) 3.31 0.07 0.00", "Ga 39 (4 O) 3.37 -0.13 -0.27", "O 110 (In2Ga, was In2GaZn) 3.37 -0.43 -0.39", "O 160 (In2GaZn) 3.38 -0.48 -0.38", "O 139 (In2Ga) 3.47 -0.37 -0.36", "Zn 68 (5 O) 3.63 -0.09 0.21"]}, "initial-state_shifts_in_r²SCAN_of_the_cell's_101_O_other_than_a_hydroxyl's": {"mean_change_from_the_perfect_film_of_the_11_within_4_Å_eV": -0.15, "greatest_eV": {"here": 0.73, "at_the_same_sites_in_the_perfect_film": 0.7}, "number_over_+0.8_eV": {"here": 0, "at_the_same_sites_in_the_perfect_film": 0}}, "rough_addition_to_the_shifts_beside_the_defect_if_it_were_alone,_with_no_background_or_free_carriers,_as_a_point_charge_in_the_film's_calculated_static_permittivity_eV": 0.2, "mean_seconds_for_one_hole_on_16_vCPUs,_with_the_last_two_starting_from_r²SCAN's_orbitals": {"the start in PBEsol": 315, "r²SCAN": 501, "LAK": 607, "HSE06": 3328}, "run_times": ["r²SCAN ground state, with core levels and field gradients, in VASP, 2 runs (174 to 175 atoms): 714 to 748 s each on 16 vCPUs (AMD EPYC).", "single points with a core hole in r²SCAN, then LAK, then HSE06, in VASP, 2 runs (175 atoms): 4,528 to 4,978 s each on 16 vCPUs (AMD EPYC, Intel Xeon).", "LAK ground state, with core levels and field gradients, in VASP (175 atoms): 567 s on 16 vCPUs (AMD EPYC).", "HSE06 ground state, with core levels and field gradients, in VASP (175 atoms): 4,679 s on 16 vCPUs (AMD EPYC)."]}